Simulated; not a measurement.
{"formula": "C16H11NO3", "space_group": "P-1", "property": "spin–orbit splittings at the band edges", "method": {"name": "r²SCAN with spin–orbit coupling", "program": "dft", "known_error": "In our tests on 11 semiconductors with no atom heavier than tellurium, r²SCAN's split-off energies were typically 5% under the measured ones (in Carrier and Wei, arXiv:cond-mat/0403409), while its gaps are usually too narrow, and its spin splittings have had only one test against measurement (Sakano et al., arXiv:1205.3005)."}, "notes": ["The bands, and so the gap, were made self-consistent with spin–orbit coupling, with no atom moved.", "The crystal has an inversion, which with time reversal keeps every level twofold, so no band's spins are split.", "Coordinates of k are in the reciprocal axes of the conventional cell."], "caution": "The crystal's structure or ground state is in some doubt; see the notes after the results.", "values": {"r²SCAN_gap_without_the_coupling_eV": 0.94, "r²SCAN_gap_with_the_coupling_eV": 0.94, "valence_top_at": "zone-boundary point k = (0, 0, 0.5)", "conduction_bottom_at": "zone-boundary point k = (0, 0, 0.5)", "valence_spin_splitting_meV": 0, "valence_spin_splitting_coefficient_α_eV_Å": 0, "conduction_spin_splitting_meV": 0, "conduction_spin_splitting_coefficient_α_eV_Å": 0}, "structure": {"cell": {"a": 3.646, "b": 12.265, "c": 14.151, "alpha": 112.41, "beta": 92.71, "gamma": 94.89}, "sites": [["C", "2i", 0.0054, 0.278, 0.2612], ["C", "2i", 0.0133, 0.1317, 0.336], ["C", "2i", 0.0812, 0.8382, 0.7456], ["C", "2i", 0.168, 0.3894, 0.7673], ["C", "2i", 0.1824, 0.3438, 0.6591], ["C", "2i", 0.1977, 0.3623, 0.3508], ["C", "2i", 0.1971, 0.2165, 0.4266], ["C", "2i", 0.2885, 0.3615, 0.9309], ["C", "2i", 0.2976, 0.3191, 0.8251], ["C", "2i", 0.291, 0.332, 0.433], ["C", "2i", 0.3057, 0.2353, 0.6066], ["C", "2i", 0.4023, 0.2953, 0.9853], ["C", "2i", 0.4263, 0.2087, 0.7738], ["C", "2i", 0.4507, 0.1644, 0.6632], ["C", "2i", 0.4628, 0.8583, 0.1713], ["C", "2i", 0.4758, 0.8151, 0.0659], ["H", "2i", 0.0564, 0.9579, 0.6685], ["H", "2i", 0.0512, 0.6114, 0.8058], ["H", "2i", 0.0731, 0.3944, 0.6183], ["H", "2i", 0.1913, 0.4468, 0.9702], ["H", "2i", 0.2282, 0.9031, 0.8154], ["H", "2i", 0.2809, 0.4507, 0.3537], ["H", "2i", 0.3661, 0.0934, 0.4815], ["H", "2i", 0.3632, 0.943, 0.2127], ["H", "2i", 0.3948, 0.3293, 0.0677], ["H", "2i", 0.3846, 0.8653, 0.0223], ["H", "2i", 0.4512, 0.3968, 0.5004], ["O", "2i", 0.0348, 0.4839, 0.8151], ["O", "2i", 0.0996, 0.6975, 0.8196], ["O", "2i", 0.4159, 0.9279, 0.3845], ["N", "2i", 0.2992, 0.1783, 0.5047]], "relaxed_in": "r²SCAN+rVV10", "starting_structure": "a measured one from the Crystallography Open Database"}, "ground_state": {"method": "r²SCAN+rVV10", "program": "dft", "energy_above_hull_meV_per_atom": 216, "magnetic_order": "none"}, "notes_on_the_results": {"notes": ["Without the coupling, neither edge is a threefold level that lies clear of the other bands, so no split-off energy is given.", "The remaining notes are on the crystal's structure and ground state.", "Its volume ends 8% smaller than in the measured structure from which it began. The calculation leaves out thermal and zero-point expansion.", "In our tests on crystals of molecules, so narrow a gap in r²SCAN+rVV10 was typically 25 to 40% narrower than HSE06's, which may itself be too narrow."]}, "run_times": {"this_property": ["r²SCAN single point, 2 runs (62 atoms): 16 s (84 k-points) and 20 s (20 k-points) on 16 vCPUs.", "r²SCAN single point with band energies, 2 runs (62 atoms, 48 k-points): 32 s (bands at 132 k-points) and 36 s (bands at 7 k-points) on 16 vCPUs (Intel Xeon).", "r²SCAN+SOC single point with band energies (62 atoms, 32 k-points, with a search for the band edges over many further k-points): 90 s on 16 vCPUs (Intel Xeon).", "Together these used 52 vCPU-minutes."]}}